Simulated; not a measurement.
{"formula": "RbAgPaSe3", "space_group": "Cmcm", "property": "magnetic ground state among collinear orders", "method": {"name": "r²SCAN+rVV10", "program": "dft", "known_error": "On compounds of Ce, Yb and the actinides in our tests, it told rightly whether a magnet has a net moment or is an antiferromagnet in 29 of 41, and gave moments to 30 of 43 that have no magnetic order. Its competing phases and elements may have used any of our builds. Put on one zero, their energies agreed within 0.13 meV per atom in nine of ten, but about one magnetic run in fifty ended in another state."}, "notes": ["The moments are spins alone, and a site's is that within a sphere whose radius is about 0.4 of its atom's shortest bond.", "The values with spin–orbit coupling rest on a further run, with no atom moved and the spins started along c. All the others leave it out.", "Few compounds of Pa have been made, so a missing competing phase is likelier than usual.", "A partly filled 5f shell has several states in r²SCAN, and a calculation can end in one that is up to 0.1 eV per atom above the lowest, with another gap and another ranking of the magnetic orders.", "The moments on protactinium are the spins alone, without the orbital moment, which opposes the spin and is usually as large or larger. The real moments on protactinium, and their order, may be quite different, or they may vanish.", "The fillings of the 5f orbitals in these states weren't compared, so some of the difference between them may not be a coupling of the spins.", "r²SCAN puts the filled 5f levels of protactinium too high and the empty ones too low, so the real gap may be much wider than r²SCAN's.", "With spin–orbit coupling a gap in r²SCAN+rVV10 is usually too narrow, so it needn't be nearer the real one than the gap without."], "caution": "Some of these results are doubtful; see the notes after them.", "structure": {"cell": {"a": 4.27, "b": 14.798, "c": 10.933}, "sites": [["Rb", "4c", 0, 0.2539, 0.25], ["Ag", "4c", 0, 0.5414, 0.25], ["Pa", "4a", 0, 0, 0], ["Se", "4c", 0, 0.9344, 0.25], ["Se", "8f", 0, 0.3716, 0.543]], "relaxed_in": "r²SCAN+rVV10", "starting_structure": "a calculated one from the Open Quantum Materials Database"}, "values": {"magnetic_order": "antiferromagnetic", "kind_of_order_is_decided_in_this_method": true, "net_moment_μB_per_formula_unit": 0.0, "site_moments_μB": {"Pa": [1.0, -1.0]}, "with_spin_orbit": {"sizes_of_spin_moments_μB": {"Pa": 0.91}}, "without_it_on_the_same_k_points": {"sizes_of_spin_moments_μB": {"Pa": 1.0}}, "list_of_orders": [{"order": "the ground state's order (spins opposed in all of the Pa–Pa pairs at 4.18 Å, all at 5.44 Å and half at 7.80 Å)", "energy_meV_per_magnetic_atom": -130}, {"order": "spins opposed in all of the Pa–Pa pairs at 4.18 Å, half at 5.44 Å and half at 7.80 Å", "energy_meV_per_magnetic_atom": -129}, {"order": "spins opposed in all of the Pa–Pa pairs at 4.18 Å, none at 5.44 Å and half at 7.80 Å", "energy_meV_per_magnetic_atom": -128}, {"order": "spins opposed in none of the Pa–Pa pairs at 4.18 Å, none at 5.44 Å and all at 7.80 Å", "energy_meV_per_magnetic_atom": -0.1}, {"order": "parallel spins", "energy_meV_per_magnetic_atom": 0}]}, "ground_state": {"method": "r²SCAN+rVV10", "program": "dft", "energy_above_hull_meV_per_atom": 0}, "notes_on_the_results": {"notes": ["By their coarse meshes of k-points, the list's energies can be several meV off.", "Spins are opposed in all of the Pa–Pa pairs at 4.27 Å and in all at 5.47 Å. The spins form alternating (112) layers, 3.3 Å apart. The pairs that Se bridges at over 140° are Pa–Se–Pa at 5.47 Å (141°), all opposed.", "This is the lowest state found from ten collinear starts. The list's distances and energies, per Pa, are from rougher runs with fewer k-points, on the structure relaxed from parallel spins. With the two compared states relaxed and with the full k-points, this state lies 148 meV per Pa below parallel spins. The list leaves out further states, from +2.0 up. In the list, the states at −0.1 and 0 are metals.", "The ground state's band edges weren't searched for again with spin–orbit coupling, so its gap with that may be too wide."]}}